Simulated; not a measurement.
{"formula": "Sr(AsF6)(BF4)", "space_group": "Pnma", "property": "spin–orbit splittings at the band edges", "method": {"name": "r²SCAN with spin–orbit coupling", "program": "dft", "known_error": "In our tests on 11 semiconductors with no atom heavier than tellurium, r²SCAN's split-off energies were typically 5% under the measured ones (in Carrier and Wei, arXiv:cond-mat/0403409), while its gaps are usually too narrow, and its spin splittings have had only one test against measurement (Sakano et al., arXiv:1205.3005)."}, "notes": ["The bands, and so the gap, were made self-consistent with spin–orbit coupling, with no atom moved.", "The crystal has an inversion, which with time reversal keeps every level twofold, so no band's spins are split.", "The remaining notes are on the crystal's structure and ground state.", "The gap of a halide in r²SCAN is typically 25 to 35% too narrow, by our tests."], "structure": {"cell": {"a": 10.193, "b": 6.051, "c": 11.498}, "sites": [["Sr", "4c", 0.2354, 0.25, 0.1131], ["B", "4c", 0.3616, 0.25, 0.4288], ["As", "4c", 0.4819, 0.25, 0.8043], ["F", "4c", -0.0016, 0.25, 0.0688], ["F", "4c", 0.0781, 0.25, 0.8174], ["F", "4c", 0.3198, 0.25, 0.3129], ["F", "4c", 0.386, 0.25, 0.9293], ["F", "8d", 0.0799, 0.0454, 0.6326], ["F", "8d", 0.1193, 0.5463, 0.245], ["F", "8d", 0.1868, 0.5627, 0.9854]], "relaxed_in": "r²SCAN", "starting_structure": "a guess, made by putting other elements into another crystal's structure, and relaxing or resizing it with learned potentials"}, "values": {"r²SCAN_gap_without_the_coupling_eV": 6.42, "r²SCAN_gap_with_the_coupling_eV": 6.42, "valence_top_at": "Γ", "conduction_bottom_at": "Γ", "valence_spin_splitting_meV": 0, "valence_spin_splitting_coefficient_α_eV_Å": 0, "conduction_spin_splitting_meV": 0, "conduction_spin_splitting_coefficient_α_eV_Å": 0}, "ground_state": {"method": "r²SCAN", "program": "dft", "energy_above_hull_meV_per_atom": 0, "magnetic_order": "none"}, "notes_on_the_results": {"notes": ["Without the coupling, neither edge is a threefold level that lies clear of the other bands, so no split-off energy is given."]}, "run_times": {"this_property": ["r²SCAN+SOC single point with band energies (52 atoms, 16 k-points, with a search for the band edges over many further k-points): 51 s on 16 vCPUs (AMD EPYC)."]}}